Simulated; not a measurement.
{"formula": "RbLiUS3", "space_group": "Cmcm", "property": "refractive index and optical absorption", "method": {"name": "r²SCAN+rVV10 by independent particles, moved to HSE06's gap, without excitons, local fields, phonons or spin–orbit coupling", "program": "dft", "known_error": "We have no test on magnets, and in our tests on 54 other crystals with direct gaps over 1.2 eV, it missed the refractive index measured below the gap by 3% on average."}, "notes": ["Spin–orbit coupling, which is left out, splits a partly filled f shell, and may change the gap and this spectrum markedly.", "The onsets share the error of HSE06's gap. We have no test on such magnets, and in our tests on four magnetic dioxides of actinides HSE06 missed the measured gap by 0.3 eV on average.", "The remaining notes are on the crystal's structure and ground state.", "A partly filled 5f shell has several states in r²SCAN, and a calculation can end in one that is up to 0.1 eV per atom above the lowest, with another gap and another ranking of the magnetic orders.", "The ground state's moments on uranium are the spins alone, without the orbital moments that spin–orbit coupling brings. The real moments on uranium, and their order, may be quite different, or they may vanish.", "r²SCAN puts the filled 5f levels of uranium too high and the empty ones too low, so the real gap may be much wider than r²SCAN's.", "With spin–orbit coupling a gap in r²SCAN+rVV10 is usually too narrow, so it needn't be nearer the real one than the gap without.", "r²SCAN+rVV10 can choose the wrong magnetic order, or give one to a crystal that really has none."], "caution": "Some of these results are doubtful; see the notes after them.", "structure": {"cell": {"a": 4.116, "b": 13.987, "c": 10.547}, "sites": [["Rb", "4c", 0, 0.2605, 0.25], ["Li", "4c", 0, 0.5387, 0.25], ["U", "4a", 0, 0, 0], ["S", "4c", 0, 0.9492, 0.25], ["S", "8f", 0, 0.3789, 0.5518]], "relaxed_in": "r²SCAN+rVV10", "starting_structure": "a calculated one from the Open Quantum Materials Database"}, "values": {"refractive_index_at_long_wavelengths": 2.12, "electronic_permittivity": 4.5, "refractive_index_at_589_nm": 2.22, "refractive_index_at_589_nm_by_polarisation": {"along a": 2.29, "along b": 2.05, "along c": 2.3}, "birefringence_at_long_wavelengths": 0.197, "birefringence_at_589_nm": 0.252, "abbe_number": null, "onset_of_direct_absorption_at_1_per_μm_eV": 2.84, "onset_above_band_gap_eV": 0.13, "onset_of_direct_absorption_at_10_per_μm_eV": 3.0, "direct_absorption_at_589_nm_per_μm": 0, "efficiency_of_an_ideal_solar_cell_0.5_μm_thick_by_direct_absorption_percent": 6.7}, "ground_state": {"method": "r²SCAN+rVV10", "program": "dft", "energy_above_hull_meV_per_atom": 0, "magnetic_order": "antiferromagnetic"}, "notes_on_the_results": {"notes": ["Every transition is moved up by 1.93 eV, which makes the least direct gap 2.74 eV, as in HSE06. The band gap in HSE06 is 2.71 eV, and without phonons nothing is absorbed between the two.", "The transition across r²SCAN+rVV10's least direct gap is forbidden or nearly so: its Kane energy 2|p|²/m is under 0.01 eV. No transition at that point up to 3.0 eV higher has a mean Kane energy of 1 eV.", "Some polarisation reaches 1 per μm at 2.78 eV, and at 2.94 eV all of them do, a spread of 0.15 eV. By axis, it is first reached at 2.87 eV along a, 2.94 eV along b and 2.78 eV along c.", "Up to 10 eV, the mean ε₂, smoothed by 0.1 eV, has peaks of 1.4 at 3.1 eV, 1.3 at 3.9 eV, 4.8 at 6.0 eV and 5.2 at 7.7 eV.", "The mean index rises by 0.1025 from 656 to 486 nm, for an Abbe number of 11.9, which doesn't count, since the crystal absorbs at or near those wavelengths.", "Sunlight (AM1.5G) offers 3.9 mA/cm² above the band gap of 2.71 eV, of which a film 500 nm thick on a mirror, with no reflection at its front, absorbs 3.0. With only the radiative loss of a perfect absorber with that gap, a film's efficiency would be 6.7%. That is as uncertain as the absorption near the edge.", "The shift exceeds the gap that it corrects, so the strength of the absorption near the edge is uncertain. Where that absorption is strong, the index is uncertain too, even at long wavelengths. In a magnet one shift for all transitions is crude, and those within an ion's own shell, which colour many such crystals, are missing. Its magnetic order, with its orbitals, has less symmetry than the given structure, and so adds to any difference between polarisations. Domains, or warmth, would average that part out. With uranium, spin–orbit coupling could lower the edge by anything from almost nothing to about 1.2 eV, and no value from this spectrum is corrected for that. If p, d or f levels of uranium form a band edge, spin–orbit coupling mixes them, which can brighten a weak or forbidden transition, though not one that parity forbids, and can shrink the spread between polarisations. r²SCAN+rVV10 misplaces the f levels of uranium, so the transitions from or to them are unreliable.", "The order of its spins splits polarisations that the given structure makes alike, so the spread of the onsets is unsure, and the birefringence may owe something to that order.", "The remaining notes are on the crystal's structure and ground state.", "In its magnetic order, a distortion shifts atoms by up to 0.01 Å, which is averaged out in the structure that is given."]}, "run_times": {"this_property": ["HSE06 single point with band energies, with its SCF unconverged (24 atoms, 12 k-points, bands at 7 k-points, spin-polarised): 57 s on 32 vCPUs (AMD EPYC).", "HSE06 single point with band energies, 2 runs (24 atoms, 12 k-points, bands at 7 k-points, spin-polarised): 13 to 15 min each on 32 vCPUs (AMD EPYC).", "PBEsol+U single point, with its SCF unconverged (24 atoms, 4 k-points, spin-polarised): 3.8 min on 4 vCPUs (Intel Xeon).", "PBEsol+U single point, 2 runs (24 atoms, 4 k-points, spin-polarised): 18 s to 7.0 min each on 4 vCPUs.", "PBEsol+U search for the lowest filling of the orbitals (24 atoms, 4 k-points, spin-polarised, light settings): 7.3 min on 4 vCPUs (Intel Xeon).", "r²SCAN+rVV10 single point with independent-particle optics, with its SCF unconverged, 2 runs (24 atoms, 144 k-points, 158 empty bands, spin-polarised): 5.7 to 9.9 min each on 16 vCPUs (AMD EPYC).", "r²SCAN+rVV10 single point with independent-particle optics (24 atoms, 144 k-points, 158 empty bands, k·p interpolation between the k-points, spin-polarised): 45 min on 32 vCPUs (Intel Xeon).", "r²SCAN+rVV10 single point with independent-particle optics (24 atoms, 144 k-points, 1 k-point for the optics, 84 empty bands, spin-polarised): 25 min on 16 vCPUs (Intel Xeon).", "Together these used 52 vCPU-hours."]}}